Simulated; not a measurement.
{"formula": "LaRh2O6", "space_group": "P-31m", "property": "band gap", "method": {"name": "HSE06, without phonons or spin–orbit coupling", "program": "dft", "known_error": "In our one test on a magnet of a 4d or 5d metal HSE06's gap was about 2 eV wider than the measured one, and in 44 magnetic insulators of 3d metals it missed by 0.7 eV on average."}, "notes": ["Whether the gap is direct is judged in the zone of the magnetic cell, which is twice as large as the crystal's primitive cell and folds its bands.", "An atomic sphere holds only a third to three quarters of a 4d or 5d ion's spin.", "The remaining notes are on the crystal's structure and ground state.", "r²SCAN can choose the wrong magnetic order, or give one to a crystal that really has none."], "caution": "Some of these results are doubtful; see the notes after them.", "values": {"band_gap_eV": 0.53, "gap_type": "indirect", "least_direct_gap_eV": 0.6, "sizes_of_the_largest_moments_within_atomic_spheres_μB": {"Rh": 0.68, "O": 0.2}}, "structure": {"cell": {"a": 5.188, "c": 5.146}, "sites": [["La", "1a", 0, 0, 0], ["Rh", "2d", "1/3", "2/3", 0.5], ["O", "6k", 0.3691, 0, 0.2916]], "relaxed_in": "r²SCAN", "starting_structure": "a calculated one from the Alexandria database"}, "ground_state": {"method": "r²SCAN", "program": "dft", "energy_above_hull_meV_per_atom": 62, "band_gap_eV": 0.18, "magnetic_order": "antiferromagnetic"}, "notes_on_the_results": {"notes": ["HSE06 can hold up moments and open a false gap in a compound of a 4d or 5d metal that is really a metal, as many ruthenates and molybdates are.", "The remaining notes are on the crystal's structure and ground state.", "The ground state leaves out spin–orbit coupling, which is strong on Rh, and can change or remove the moments, and with them the order and any gap."]}, "run_times": {"this_property": ["HSE06 single point with band energies, 6 runs (18 atoms, 32 k-points, spin-polarised): from 58 s to 84 s (both of those: bands at 12 k-points) on 16 vCPUs (AMD EPYC), summing to 6.7 min.", "PBEsol+U single point, 4 runs (18 atoms, 12 k-points, spin-polarised): 7 to 11 s each on 4 vCPUs (AMD EPYC), summing to 35 s.", "PBEsol+U search for the lowest filling of the orbitals (18 atoms, 12 k-points, spin-polarised, light settings): 36 s on 4 vCPUs (AMD EPYC).", "Together these used 1.9 vCPU-hours."]}}